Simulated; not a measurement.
{"formula": "SnF2", "space_group": "C2/m", "property": "refractive index and optical absorption", "method": {"name": "r²SCAN+rVV10 by independent particles, moved to HSE06's gap, without excitons, local fields, phonons or spin–orbit coupling", "program": "dft", "known_error": "In our tests on 54 crystals with direct gaps over 1.2 eV, it missed the refractive index measured below the gap by 3% on average, while Abbe numbers were about a quarter too high, and absorption near the edge was often only half the measured."}, "notes": ["Local fields would lower the index and the absorption most for light polarised perpendicular to its layers. In our tests on four layered semiconductors, that index less the one within the layers was 0.2 to 0.6 too high, so a large birefringence may be half the real one, and a small one many times too small or of the wrong sign.", "The onsets rest on HSE06's gap, which is too narrow in such halides, and leave out excitons, which lower a real edge and so take back part of that error. In our tests on five, that gap lay from 1.5 eV under the measured edge of absorption to 0.3 above it.", "Coordinates of k are in the reciprocal axes of the conventional cell.", "The remaining notes are on the crystal's structure and ground state.", "The gap of a halide in r²SCAN+rVV10 is typically 25 to 35% too narrow, by our tests."], "structure": {"cell": {"a": 8.864, "b": 4.357, "c": 6.624, "beta": 125.96}, "sites": [["Sn", "4i", 0.2456, 0, 0.2676], ["F", "4i", 0.0256, 0, 0.8314], ["F", "4i", 0.2931, 0, 0.6497]], "relaxed_in": "r²SCAN+rVV10", "starting_structure": "a calculated one from the Alexandria database"}, "values": {"refractive_index_at_long_wavelengths": 1.87, "electronic_permittivity": 3.49, "refractive_index_at_589_nm": 1.93, "refractive_index_at_589_nm_by_polarisation": {"at 23° from a": 1.85, "along b": 1.9, "at 59° from c": 2.04}, "birefringence_at_long_wavelengths": 0.156, "birefringence_at_589_nm": 0.196, "abbe_number": 19, "onset_of_direct_absorption_at_1_per_μm_eV": 4.38, "onset_above_band_gap_eV": 0.21, "onset_of_direct_absorption_at_10_per_μm_eV": 4.52, "direct_absorption_at_589_nm_per_μm": 0, "efficiency_of_an_ideal_solar_cell_0.5_μm_thick_by_direct_absorption_percent": 0.0}, "ground_state": {"method": "r²SCAN+rVV10", "program": "dft", "energy_above_hull_meV_per_atom": 46, "magnetic_order": "none"}, "notes_on_the_results": {"notes": ["Every transition is moved up by 0.67 eV, which makes the least direct gap 4.38 eV, as in HSE06. The band gap in HSE06 is 4.16 eV, and without phonons nothing is absorbed between the two.", "The transition across r²SCAN+rVV10's least direct gap, at a point near k = (0.47, 0.48, −0.42), is allowed: its Kane energy 2|p|²/m is 1.43 eV, as a mean over polarisations.", "Some polarisation reaches 1 per μm at 4.38 eV, and at 4.51 eV all of them do, a spread of 0.14 eV. The first polarisation lies at 58° from c and the last at 24° from a, 88° apart.", "Up to 11 eV, the mean ε₂, smoothed by 0.1 eV, has peaks of 5.5 at 5.8 eV and 3.1 at 8.8 eV.", "The remaining notes are on the crystal's structure and ground state.", "The crystal lies 46 meV per atom above another structure of this formula, one from our own calculations in space group Pbcn.", "Another structure of this formula, a measured one (COD 1523455) in space group C2/c, lies 40 meV per atom below the crystal."]}, "run_times": {"this_property": ["HSE06 single point with band energies (6 atoms, 60 k-points, bands at 6 k-points): 11 s on 16 vCPUs (AMD EPYC).", "r²SCAN+rVV10 single point with independent-particle optics (6 atoms, 192 k-points, 50 bands, k·p interpolation between the k-points): 21 s on 4 vCPUs (AMD EPYC).", "r²SCAN+rVV10 single point with independent-particle optics (6 atoms, 192 k-points, 1 k-point for the optics, 13 empty bands): 13 s on 4 vCPUs (AMD EPYC).", "Together these used 5.2 vCPU-minutes."]}}